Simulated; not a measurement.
{"material": "amorphous AlN", "defect": "C in place of N", "method": "These results are calculated by density functional theory, in the hybrid HSE06 unless a key names another functional. The film is modelled by 6 periodic cells, with no surface, which were chosen from 12 for a low energy and a wide gap. First the learned potential PET-MAD-S 1.6 quenched them from the melt at about 100 K/ps, with springs to keep hot anions from pairing. r²SCAN then aged each by keeping whichever of over 100 local disturbances lowered it, and r²SCAN+rVV10 relaxed it to zero stress. Plain r²SCAN then relaxed its atoms once more. Each site is a random N atom of a cell. The film only relaxes about the defect, and isn't melted or annealed with it, so an impurity that was there during growth may be bonded otherwise. Our plane-wave PAW DFT code relaxed each charge at fixed volume and spin, first in r²SCAN (500 eV) from distorted starts and from the neighbouring charges' structures, and then in HSE06 (450 eV) from the best of those, at the k-point (¼, ¼, ¼), with Γ too for the band edges. Spin–orbit coupling and zero-point motion are left out. Charged cells have Kumagai and Oba's correction, and vertical levels that of Gake et al., both in our own code, with the film's dielectric constants from perturbation theory in r²SCAN, at Γ in one to three of its cells.", "known_error": "In our tests, mostly on vacancies, H and main-group guests in oxides and nitrides, a site's thermodynamic level in HSE06 moved by 0.05 eV in VASP at the same structures (root mean square), by 0.2 in a cell four times as large, and by 0.2 with 60% more starts, which moved a mean of six sites by 0.1. Most hardly moved, and a few by 1 eV or more. Those starts moved HSE06's vertical levels by 0.4 eV, and formation energies in both HSE06 and r²SCAN by 0.2, apart from two sites in Si₃N₄. Where we compared them, HSE06's gaps of such cells lay from about 1.5 eV under measured ones (SiO₂ and AlN) to about 1 over (Nb₂O₅), so whether a level near an edge is in a real film's gap isn't settled.", "check_against_measurements": "We found no measured level of an identified defect in an amorphous nitride. In HSE06, eleven vertical levels in amorphous oxides were 0.9 eV from measured absorption, photoemission and detrapping energies (root mean square), which misses our bar of 0.6, though an absorption also has the attraction that these leave out. The error in a change was 1.2 eV, against 2.1 for predicting none. HSE06's thermodynamic levels in two silicate glasses failed against redox potentials in melts: under 80% of pairs were in order, and changes were worse than predicting none. A melt compensates each charge and these cells don't, and the errors follow the defect's charge, by about 1 eV for each unit.", "definitions": "A level is the Fermi level at which two relaxed charges are equal in energy, whatever barrier lies between them. A vertical level keeps the atoms of its first charge, and has no attraction between electron and hole. Each method's edges are its own highest filled and lowest empty levels of the same cell with nothing added. They can be tail states, and they and the film's own traps can lie on the miscoordinated atoms that a fast quench leaves. U is the level at which a charge gains an electron less that at which it loses one. It is given only at sites where every carrier is on or beside the defect, so its mean needn't be the difference of the mean levels. A carrier counts as spread if under about half of it lies in a sphere of 15 atoms' volume. So small a cell can't hold a shallow, hydrogen-like state. A state with no unpaired electron is spin-restricted. Each method has its own state of each charge, which is the lowest that it found, except that one with a spread carrier has to be 0.7 eV lower to count, and one with a carrier trapped elsewhere 0.5 eV. Charges that weren't tried can be lower, as the film itself can trap further carriers. A bond is any contact within 0.45 Å of the covalent radii's sum that no third atom bridges at over 80°. Formation energies have the Fermi level at the method's own valence edge, and exchange atoms with graphite and N₂ molecules. They leave out what the glass itself gained, where undoing the defect shows a gain. An atom's spin or share is that in its Voronoi cell.", "charges_tried": ["+2", "+1", "0", "−1"], "site": "3 of 6", "place_angstrom": [3.18, 10.01, 1.32], "bonds_of_the_N_that_was_there_in_r2scan": "Al at 1.83, Al at 1.83, Al at 1.90, Al at 1.90 Å", "the_host_cells_atoms_by_number_of_bonds_in_r2scan": {"Al": {"4": 52, "5": 2}, "N": {"3": 3, "4": 48, "5": 3}}, "structure_before_relaxing_made_from_the_r2scan_host": {"lattice_angstrom": [[10.705, 0.008, -0.05], [0.007, 10.596, -0.036], [-0.052, -0.034, 10.426]], "positions_angstrom": {"Al1": [0.18, 5.6, 6.19], "Al2": [9.74, 8.95, 0.03], "Al3": [0.81, 7.41, 4.49], "Al4": [8.64, 6.79, 5.51], "Al5": [7.85, 10.58, 8.71], "Al6": [9.98, 5.23, 3.28], "Al7": [3.62, 3.82, 0.92], "Al8": [7.0, 4.4, 2.62], "Al9": [1.84, 9.58, 0.05], "Al10": [10.07, 8.92, 7.12], "Al11": [5.59, 8.86, 8.34], "Al12": [6.46, 2.64, 7.84], "Al13": [5.96, 7.33, 3.9], "Al14": [3.19, 8.7, 2.7], "Al15": [0.47, 6.68, 9.17], "Al16": [4.3, 9.15, 5.43], "Al17": [2.91, 1.41, 4.51], "Al18": [7.41, 5.04, 7.98], "Al19": [2.12, 4.31, 3.84], "Al20": [-0.01, 2.29, 3.28], "Al21": [10.33, 1.39, 9.77], "Al22": [5.8, 7.03, 6.64], "Al23": [6.03, 1.78, 0.34], "Al24": [1.86, 9.56, 5.66], "Al25": [9.73, 3.55, 8.34], "Al26": [4.44, 5.4, 8.62], "Al27": [6.27, 4.8, 10.29], "Al28": [8.94, 8.24, 2.96], "Al29": [2.64, 1.92, 9.81], "Al30": [7.32, 9.58, 5.58], "Al31": [3.19, 8.3, 8.06], "Al32": [1.85, 4.06, 8.41], "Al33": [8.57, 0.94, 3.85], "Al34": [0.53, 4.23, 0.77], "Al35": [9.81, 0.95, 6.47], "Al36": [3.13, 6.24, 6.01], "Al37": [1.28, 0.94, 7.89], "Al38": [5.68, 10.45, 3.06], "Al39": [5.76, 1.91, 4.73], "Al40": [8.4, 3.54, 5.39], "Al41": [3.64, 7.24, 0.07], "Al42": [3.62, 3.23, 6.63], "Al43": [4.62, 9.96, 0.2], "Al44": [8.93, 6.2, 0.75], "Al45": [4.25, 5.97, 2.02], "Al46": [0.58, 10.03, 2.76], "Al47": [4.13, 0.78, 7.37], "Al48": [8.62, 3.26, 1.11], "Al49": [0.91, 7.22, 1.64], "Al50": [5.06, 4.71, 4.13], "Al51": [3.23, 1.11, 2.06], "Al52": [6.83, 8.67, 0.51], "Al53": [8.11, 7.39, 8.66], "Al54": [8.48, 0.32, 1.46], "N55": [9.85, 3.17, 10.23], "N56": [0.58, 10.27, 6.71], "N57": [6.72, 3.4, 0.99], "N58": [0.59, 3.99, 2.74], "N59": [9.0, 1.91, 2.27], "N60": [4.45, 5.41, 0.15], "N61": [7.79, 5.81, 9.69], "N62": [6.46, 10.6, 1.27], "N63": [7.19, 8.9, 9.14], "N64": [4.9, 6.19, 5.27], "N65": [6.61, 1.32, 9.07], "N66": [4.46, 1.24, 3.45], "N67": [10.4, 7.02, 3.04], "N68": [0.54, 9.0, 1.15], "N69": [2.75, 3.11, 5.08], "N70": [5.2, 2.13, 6.54], "N71": [2.11, 7.81, 9.44], "N72": [4.82, 8.82, 3.64], "N73": [5.82, 8.92, 6.45], "N74": [8.43, 8.01, 1.15], "N75": [1.66, 8.97, 3.89], "N76": [5.11, 8.23, 0.43], "N77": [7.69, 7.96, 4.39], "N78": [6.9, 0.4, 4.43], "N79": [9.37, 5.09, 5.05], "N80": [5.91, 5.89, 2.78], "N81": [4.1, 2.0, 0.57], "N82": [2.02, 3.67, 10.25], "N83": [10.42, 1.91, 7.93], "N84": [4.74, 7.16, 8.19], "N85": [9.12, 0.07, 10.19], "N86": [3.3, 0.11, 5.81], "N87": [2.81, 7.11, 1.82], "N88": [0.28, 5.02, 7.99], "N89": [6.64, 3.56, 4.31], "N90": [1.51, 1.14, 3.07], "N91": [8.14, 3.51, 7.27], "N92": [2.87, 8.1, 6.28], "N93": [10.35, 7.49, 5.97], "N94": [7.57, 6.6, 7.03], "N95": [9.39, 10.05, 2.99], "N96": [3.17, 4.89, 7.42], "N97": [8.66, 4.9, 2.04], "N98": [3.66, 4.38, 2.74], "N99": [1.35, 0.59, 9.76], "N100": [5.85, 4.27, 8.54], "N101": [9.58, 2.03, 4.94], "N102": [4.12, 9.98, 8.68], "N103": [2.76, 2.12, 7.95], "N104": [9.89, 8.01, 8.79], "N105": [0.11, 6.04, 0.43], "N106": [8.57, 10.18, 6.89], "N107": [1.65, 5.79, 4.98], "C108": [3.18, 10.01, 1.32]}}, "gap_in_hse06_ev": 3.42, "gap_in_r2scan_ev": 2.65, "levels": [{"charges": "+2/+1", "above_valence_edge_in_hse06_ev": 0.16, "below_conduction_edge_in_hse06_ev": 3.27, "above_valence_edge_in_r2scan_ev": -0.41}, {"charges": "+1/0", "above_valence_edge_in_hse06_ev": 2.23, "below_conduction_edge_in_hse06_ev": 1.19, "above_valence_edge_in_r2scan_ev": 1.4}, {"charges": "0/−1", "above_valence_edge_in_hse06_ev": 1.51, "below_conduction_edge_in_hse06_ev": 1.92, "above_valence_edge_in_r2scan_ev": 1.05}, {"charges": "+1/−1", "above_valence_edge_in_hse06_ev": 1.87, "below_conduction_edge_in_hse06_ev": 1.55, "above_valence_edge_in_r2scan_ev": 1.23}], "vertical_levels": [{"from_charge": "+2", "to_charge": "+1", "above_valence_edge_in_hse06_ev": 1.24, "below_conduction_edge_in_hse06_ev": 2.18}, {"from_charge": "+1", "to_charge": "+2", "above_valence_edge_in_hse06_ev": -0.82, "below_conduction_edge_in_hse06_ev": 4.25, "notes_on_hse06": ["Here it lies within the valence band."]}, {"from_charge": "0", "to_charge": "+1", "above_valence_edge_in_hse06_ev": -0.11, "below_conduction_edge_in_hse06_ev": 3.54, "notes_on_hse06": ["Here it lies within the valence band."]}, {"from_charge": "0", "to_charge": "−1", "above_valence_edge_in_hse06_ev": 2.64, "below_conduction_edge_in_hse06_ev": 0.78}, {"from_charge": "−1", "to_charge": "0", "above_valence_edge_in_hse06_ev": 0.52, "below_conduction_edge_in_hse06_ev": 2.9}], "u_by_charge_in_hse06_ev": {"+1": 2.07, "0": -0.72}, "states_in_hse06": [{"charge": "+2", "unpaired_electrons": 1, "carriers": "on or beside the defect", "lowest_of_the_charges_tried_at_fermi_levels": "below 0.16 eV", "formation_energy_in_r2scan_ev": 3.27, "correction_included_in_hse06_ev": 0.74, "bonds_of_the_added_C": "N at 1.45, Al at 2.08, Al at 2.09, Al at 2.12, Al at 2.18 Å", "new_bonds_between_anions": ["N76–C108 at 1.45 Å"], "atoms_with_most_spin": [{"atom": "N76", "spin": 0.38, "from_the_added_atom_angstrom": 1.4, "bonds": "C at 1.45, Al at 1.94, Al at 2.00, Al at 2.27 Å"}, {"atom": "C108", "spin": 0.31}], "unpaired_electrons_tried_in_either_method": [1, 3], "starts": {"HSE06": 2, "r²SCAN": 11}, "largest_force_ev_per_angstrom": 0.038, "relaxed_positions_of_atoms_that_moved_over_0.15_angstrom": {"Al11": [5.56, 8.89, 8.14], "Al17": [3.06, 1.51, 4.34], "Al23": [6.2, 1.83, 0.6], "Al43": [4.79, 10.8, -0.53], "Al47": [4.03, 0.81, 7.14], "Al50": [4.9, 4.52, 4.16], "Al51": [3.46, 0.96, 1.92], "Al52": [6.73, 8.94, 0.59], "N62": [6.67, 10.69, 1.39], "N63": [7.01, 8.91, 9.19], "N65": [6.36, 1.17, 9.23], "N66": [4.61, 1.27, 3.33], "N69": [3.22, 3.29, 4.91], "N76": [4.74, 8.79, 0.52], "N81": [4.16, 1.94, 0.41], "N86": [3.29, 0.15, 5.61], "N90": [1.68, 1.12, 2.93], "N98": [3.63, 4.35, 2.59], "N102": [4.06, 10.02, 8.37], "C108": [3.71, 9.72, 0.94]}}, {"charge": "+1", "unpaired_electrons": 0, "carriers": "on or beside the defect", "lowest_of_the_charges_tried_at_fermi_levels": "above 0.16 eV and below 1.87 eV", "formation_energy_in_r2scan_ev": 2.86, "correction_included_in_hse06_ev": 0.19, "bonds_of_the_added_C": "N at 1.61, Al at 1.98, Al at 2.01, Al at 2.02, Al at 2.04 Å", "new_bonds_between_anions": ["N76–C108 at 1.61 Å"], "unpaired_electrons_tried_in_either_method": [0, 2], "starts": {"HSE06": 2, "r²SCAN": 12}, "largest_force_ev_per_angstrom": 0.022, "relaxed_positions_of_atoms_that_moved_over_0.15_angstrom": {"Al11": [5.55, 8.91, 8.19], "Al17": [3.05, 1.5, 4.36], "Al23": [6.17, 1.8, 0.52], "Al43": [4.65, 10.61, -0.39], "Al47": [4.03, 0.82, 7.17], "Al50": [4.92, 4.55, 4.15], "Al51": [3.44, 0.95, 1.95], "Al52": [6.71, 8.93, 0.59], "N62": [6.67, 10.7, 1.4], "N63": [7.04, 8.89, 9.19], "N65": [6.39, 1.17, 9.19], "N66": [4.6, 1.27, 3.35], "N69": [3.17, 3.28, 4.93], "N76": [4.78, 8.82, 0.46], "N81": [4.15, 1.94, 0.43], "N86": [3.29, 0.15, 5.63], "N90": [1.65, 1.13, 2.96], "N102": [4.02, 10.02, 8.37], "C108": [3.6, 9.74, 1.04]}}, {"charge": "0", "unpaired_electrons": 1, "carriers": "on or beside the defect", "formation_energy_in_r2scan_ev": 4.27, "bonds_of_the_added_C": "Al at 1.89, Al at 1.92, Al at 1.94, Al at 1.96 Å", "atoms_with_most_spin": [{"atom": "C108", "spin": 0.45}, {"atom": "N76", "spin": 0.36, "from_the_added_atom_angstrom": 2.6, "bonds": "Al at 1.82, Al at 1.83, Al at 1.86 Å"}], "other_minima": [{"uncorrected_energy_over_this_in_hse06_ev": 1.26, "unpaired_electrons": 1, "carriers": "some trapped elsewhere in the film"}], "unpaired_electrons_tried_in_either_method": [1], "starts": {"HSE06": 2, "r²SCAN": 13}, "largest_force_ev_per_angstrom": 0.019, "relaxed_positions_of_atoms_that_moved_over_0.15_angstrom": {"Al17": [3.03, 1.5, 4.48], "Al43": [4.54, 10.15, -0.03], "Al50": [4.92, 4.55, 4.16], "N69": [3.17, 3.29, 4.98], "N76": [5.04, 8.41, 0.38]}}, {"charge": "−1", "unpaired_electrons": 0, "lowest_of_the_charges_tried_at_fermi_levels": "above 1.87 eV", "formation_energy_in_r2scan_ev": 5.31, "correction_included_in_hse06_ev": 0.16, "bonds_of_the_added_C": "Al at 1.85, Al at 1.86, Al at 1.91, Al at 1.92 Å", "unpaired_electrons_tried_in_either_method": [0], "starts": {"HSE06": 2, "r²SCAN": 8}, "largest_force_ev_per_angstrom": 0.008, "relaxed_positions_of_atoms_that_moved_over_0.15_angstrom": {"Al17": [3.03, 1.5, 4.5], "Al42": [3.75, 3.26, 6.7], "Al50": [4.9, 4.54, 4.18], "N69": [3.21, 3.3, 4.99], "N76": [5.15, 8.28, 0.19], "N90": [1.56, 1.24, 3.2]}}]}